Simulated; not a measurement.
{"formula": "C16H12O2", "space_group": "P2_1", "property": "refractive index and optical absorption", "method": {"name": "r²SCAN+rVV10 by independent particles, moved to HSE06's gap, without excitons, local fields, phonons or spin–orbit coupling", "program": "dft", "known_error": "In our tests on three crystals of molecules or rare-gas atoms the refractive index was 6 to 9% too high, partly because their relaxed cells are denser than the measured ones."}, "notes": ["Local fields, which are strong in a molecule or a molecular ion, would lower the index most along its bonds, and can halve the birefringence, though they hardly changed a carbonate's.", "The onsets rest on HSE06's gap, which is too narrow in such crystals, and leave out excitons, which lower a real edge and so take back much of that error, or reverse it. In our two tests, that gap lay 0.3 and 0.4 eV above the measured edge of absorption.", "Coordinates of k are in the reciprocal axes of the conventional cell.", "The remaining notes are on the crystal's structure and ground state.", "In a crystal of molecules, the gap in r²SCAN+rVV10 was typically 35 to 45% narrower than by G₀W₀ in our tests."], "values": {"refractive_index_at_long_wavelengths": 1.81, "electronic_permittivity": 3.26, "refractive_index_at_589_nm": 1.86, "refractive_index_at_589_nm_by_polarisation": {"at 20° from c": 1.74, "along b": 1.89, "at 13° from a": 1.96}, "birefringence_at_long_wavelengths": 0.188, "birefringence_at_589_nm": 0.219, "abbe_number": 19, "onset_of_direct_absorption_at_1_per_μm_eV": 3.4, "onset_above_band_gap_eV": 0.04, "onset_of_direct_absorption_at_10_per_μm_eV": 4.56, "direct_absorption_at_589_nm_per_μm": 0, "efficiency_of_an_ideal_solar_cell_0.5_μm_thick_by_direct_absorption_percent": 0.9}, "structure": {"cell": {"a": 8.292, "b": 5.852, "c": 11.686, "beta": 97.12}, "sites": [["C", "2a", 0.0136, 0, 0.1998], ["C", "2a", 0.0149, 0.1434, 0.9071], ["C", "2a", 0.0821, 0.81, 0.1535], ["C", "2a", 0.1408, 0.3106, 0.5337], ["C", "2a", 0.1545, 0.5172, 0.8153], ["C", "2a", 0.1833, 0.1631, 0.9242], ["C", "2a", 0.252, 0.3519, 0.8764], ["C", "2a", 0.257, 0.693, 0.77], ["C", "2a", 0.2506, 0.2613, 0.4441], ["C", "2a", 0.2684, 0.4233, 0.3588], ["C", "2a", 0.3353, 0.0554, 0.4414], ["C", "2a", 0.366, 0.3804, 0.2731], ["C", "2a", 0.4248, 0.4089, 0.875], ["C", "2a", 0.4345, 0.6421, 0.8173], ["C", "2a", 0.4339, 0.012, 0.3557], ["C", "2a", 0.4497, 0.174, 0.2702], ["H", "2a", 0.0431, 0.4965, 0.059], ["H", "2a", 0.0134, 0.3051, 0.4954], ["H", "2a", 0.088, 0.1295, 0.2469], ["H", "2a", 0.1573, 0.1881, 0.6044], ["H", "2a", 0.1621, 0.4831, 0.5678], ["H", "2a", 0.213, 0.7924, 0.1629], ["H", "2a", 0.2038, 0.5846, 0.3597], ["H", "2a", 0.2589, 0.0355, 0.9724], ["H", "2a", 0.3256, 0.9286, 0.5082], ["H", "2a", 0.3797, 0.5081, 0.2077], ["H", "2a", 0.4652, 0.7629, 0.8888], ["H", "2a", 0.4994, 0.851, 0.3566], ["O", "2a", 0.211, 0.8479, 0.7054], ["O", "2a", 0.46, 0.7912, 0.0862]], "relaxed_in": "r²SCAN+rVV10", "starting_structure": "a measured one from the Crystallography Open Database"}, "ground_state": {"method": "r²SCAN+rVV10", "program": "dft", "energy_above_hull_meV_per_atom": 189, "magnetic_order": "none"}, "notes_on_the_results": {"notes": ["Every transition is moved up by 0.90 eV, which makes the least direct gap 3.40 eV, as in HSE06. The band gap in HSE06 is 3.36 eV, and without phonons nothing is absorbed between the two.", "The transition across r²SCAN+rVV10's least direct gap, at a point near k = (0.47, 0.43, −0.13), is weak: its Kane energy 2|p|²/m is 0.02 eV, as a mean over polarisations. Several states lie at each end, and the Kane energy is summed over those at one end. The first transition at that point whose mean Kane energy is 1 eV or more lies 1.31 eV higher.", "The polarisations' onsets lie close together: their spread, from where one reaches 1 per μm to where all do, is 0.05 eV.", "Up to 10 eV, the mean ε₂, smoothed by 0.1 eV, has 6 peaks, of which the lowest in energy and the most prominent are 0.35 at 4.1 eV, 4.0 at 4.9 eV, 5.6 at 5.5 eV and 3.9 at 6.3 eV.", "The remaining notes are on the crystal's structure and ground state.", "Its volume ends 7% smaller than in the measured structure from which it began. The calculation leaves out thermal and zero-point expansion."]}, "run_times": {"this_property": ["HSE06 single point with band energies (60 atoms, 18 k-points, bands at 8 k-points): 28 s on 32 vCPUs (AMD EPYC).", "r²SCAN+rVV10 single point with independent-particle optics (60 atoms, 36 k-points, 18-point k-mesh for the optics, 228 bands, k·p interpolation between the k-points): 51 s on 16 vCPUs (Intel Xeon).", "r²SCAN+rVV10 single point with independent-particle optics (60 atoms, 36 k-points, 1 k-point for the optics, 77 empty bands): 48 s on 16 vCPUs (Intel Xeon).", "Together these used 41 vCPU-minutes."]}}